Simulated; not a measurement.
{"material": "amorphous Zn₄₀Ga₃₆Al₂₄ oxide", "family": "amorphous oxide semiconductors", "design": {"base": "Zn", "second": "Ga", "second_percent": 36, "third": "Al", "third_percent": 24, "fourth": null, "fourth_percent": 0}, "nominal_atomic_percent": {"Al": 10.43, "Ga": 15.65, "O": 56.52, "Zn": 17.39}, "method": "One cell of this glass, which learned potentials quenched from the melt and DFT then relaxed. One cell's values scatter about the glass's. Springs kept the hot anions from pairing. So fast a quench leaves more disorder than a real glass has, and the composition may really crystallise or unmix. VASP then calculated the cells in r²SCAN+rVV10 at one k-point, without spin. A cell counts as relaxed if no force is over 0.15 eV/Å. A learned potential proposes how the ions follow a strain or a field, and directions in which it slides are pinned. That can leave one cell's modulus a fifth too high. The moduli are Voigt's averages, an upper bound. Neighbours are counted within 1.32 times the cation's usual distance to its three nearest anions, and their means are over the cations. The mean bond length averages each kind of bond's median. The formation energy is from the elements' crystals and molecules, whose runs had their own cutoff and k-meshes, with no correction. The electrons' responses are plain r²SCAN's. The spectrum is of independent electrons on a finer mesh, with the empty bands raised by HSE06's shift. Tauc's line is fitted where α is 30,000 to 200,000 per cm, and no gap is given where it ends well below the cells' lowest transitions. The index is at 633 nm, from ε∞ in a finite field, with that spectrum's dispersion.", "check_against_measurements": {"summary": "Against measurements on dense films and bulk glasses of oxides and oxynitrides, this method's mean error, and its root-mean-square error in a change, were: density 1% low and 5% (45 cases); Young's modulus 18% low and 21% (29 cases); index 1% high and 3% (34 cases); dielectric constant κ 3% low and 37% (76 cases); Tauc gap 13% low and 23% (31 cases, and 1 with no value). Over amorphous materials of all sorts, they were 1% high and 2% for 50 bond lengths, and 1% high and 13% for 53 coordination numbers. No formation energy or thermal conductivity was compared.", "properties": {"density": {"bar": "met", "least_change_taken_as_resolved": "12%"}, "Young's modulus": {"bar": "missed, with an error in a change of 21% (23% among films), against a bar of 11% and 64% for predicting no change", "least_change_taken_as_resolved": "26%"}, "refractive index": {"bar": "missed, with an error in a change of 4.1% among films, against a bar of 3.5% and 19% for predicting no change", "least_change_taken_as_resolved": "7%"}, "dielectric constant κ": {"bar": "missed, with an error in a change of 37% (45% among films), against a bar of 15% and 90% for predicting no change", "least_change_taken_as_resolved": "57%"}, "mean bond length": {"bar": "missed, with an error in a change of 2.7% among films, against a bar of 2% and 22% for predicting no change", "least_change_taken_as_resolved": "4%"}, "mean coordination number": {"bar": "missed, with an error in a change of 13% (15% among films), against a bar of 10% and 69% for predicting no change", "least_change_taken_as_resolved": "17%"}}}, "atoms_in_the_cell": {"Al": 10, "Ga": 16, "O": 57, "Zn": 18}, "density_g_per_cm3": 5.035, "youngs_modulus_gpa": 122.173, "mean_coordination": 4.523, "mean_bond_length_angstrom": 1.913, "formation_energy_ev_per_atom": -2.16, "bulk_modulus_gpa": 106.783, "shear_modulus_gpa": 46.655, "failures": [], "structure_from_the_learned_potential": {"cubic_cell_side_angstrom": 10.562, "positions_angstrom": {"Al": [[0.794, 5.212, 3.508], [8.367, 0.901, 0.408], [5.062, 5.917, 5.849], [8.003, 1.234, 4.936], [0.275, 6.561, 6.378], [6.412, 4.196, 3.724], [2.446, 7.864, 6.865], [0.655, 10.428, 1.386], [4.944, 8.965, 6.533], [0.352, 6.623, 0.891]], "Ga": [[7.882, 9.019, 5.356], [4.708, 6.718, 10.019], [3.287, 3.647, 4.36], [1.256, 2.318, 8.774], [7.262, 3.613, 0.761], [7.486, 9.09, 2.657], [4.141, 9.361, 3.378], [5.698, 1.534, 7.008], [0.673, 1.142, 3.973], [0.022, 10.484, 6.777], [10.139, 9.197, 9.615], [3.603, 3.331, 7.296], [4.557, 2.154, 10.028], [3.153, 4.77, 1.347], [7.996, 7.127, 10.463], [8.246, 5.09, 6.253]], "O": [[0.529, 8.347, 0.467], [7.137, 2.452, 3.772], [0.23, 3.304, 9.889], [4.098, 1.907, 6.161], [3.877, 4.565, 5.911], [8.464, 8.048, 3.938], [1.251, 0.075, 5.418], [7.264, 10.361, 4.142], [6.492, 5.402, 6.852], [7.91, 1.153, 9.298], [0.048, 1.665, 7.496], [2.895, 1.555, 8.865], [4.056, 8.39, 10.295], [4.798, 3.358, 3.408], [0.215, 6.722, 2.699], [1.753, 2.663, 4.716], [4.324, 0.398, 2.368], [8.109, 4.804, 4.468], [4.357, 9.793, 5.089], [9.57, 6.138, 10.396], [3.249, 9.36, 7.43], [8.359, 8.634, 9.32], [9.309, 3.991, 7.297], [4.11, 7.308, 6.382], [4.999, 0.311, 9.9], [4.603, 5.867, 1.102], [8.662, 2.418, 1.256], [5.9, 2.41, 0.769], [6.567, 8.156, 6.291], [7.322, 2.037, 6.399], [1.179, 7.866, 5.583], [0.535, 9.388, 8.125], [5.801, 10.317, 7.388], [1.876, 3.785, 7.723], [2.48, 4.852, 3.095], [8.855, 10.341, 6.177], [1.043, 1.576, 2.114], [9.109, 6.706, 6.77], [7.106, 4.786, 2.155], [1.454, 6.652, 7.728], [9.645, 1.904, 4.591], [7.707, 7.389, 1.651], [9.956, 0.137, 0.191], [10.292, 4.253, 2.525], [5.167, 2.882, 8.345], [5.642, 5.791, 4.207], [7.334, 10.272, 1.215], [7.579, 4.252, 9.661], [0.42, 5.206, 5.237], [0.171, 10.013, 3.019], [2.197, 10.388, 0.484], [6.498, 6.825, 9.408], [3.242, 3.076, 0.571], [4.13, 5.406, 8.876], [1.822, 5.751, 0.368], [5.602, 8.574, 2.527], [2.696, 8.407, 2.836]], "Zn": [[0.926, 8.414, 3.75], [2.906, 1.402, 1.513], [8.619, 6.254, 3.117], [0.45, 3.353, 6.119], [5.316, 9.814, 0.9], [8.917, 3.21, 3.296], [5.687, 1.734, 2.662], [5.788, 6.593, 2.434], [2.148, 5.372, 8.977], [6.768, 10.221, 9.032], [2.57, 8.445, 0.938], [6.041, 4.719, 8.626], [3.219, 10.146, 9.239], [7.545, 7.433, 7.774], [8.663, 2.155, 7.861], [9.452, 4.543, 9.225], [0.08, 2.981, 1.155], [3.008, 0.353, 6.015]]}}, "structure_relaxed_by_dft": {"cubic_cell_side_angstrom": 10.464, "positions_angstrom": {"Al": [[0.8, 5.228, 3.526], [8.437, 0.976, 0.28], [5.086, 6.11, 5.862], [7.793, 1.421, 4.671], [0.251, 6.522, 6.423], [6.33, 4.36, 3.689], [2.45, 7.879, 7.76], [0.631, 10.159, 1.284], [4.781, 8.904, 6.551], [0.269, 6.573, 0.959]], "Ga": [[7.723, 9.0, 5.426], [4.479, 6.515, 9.668], [3.249, 3.705, 4.414], [1.253, 2.146, 8.569], [7.229, 3.66, 0.751], [7.619, 9.066, 2.649], [4.082, 9.281, 3.323], [5.642, 1.482, 6.917], [0.587, 1.117, 3.828], [0.262, 9.786, 6.532], [10.039, 8.993, 9.47], [3.687, 3.566, 7.306], [4.516, 2.121, 9.943], [3.163, 4.803, 1.459], [7.826, 6.861, 10.315], [8.217, 4.874, 6.238]], "O": [[0.431, 8.309, 0.571], [7.039, 2.587, 3.57], [0.442, 3.419, 9.673], [4.064, 2.033, 6.094], [3.922, 4.699, 5.856], [8.365, 8.014, 4.019], [1.319, 0.015, 5.129], [7.242, 10.321, 4.16], [6.456, 5.303, 6.802], [7.808, 1.164, 9.133], [0.229, 1.207, 7.387], [2.911, 1.57, 9.025], [3.213, 7.844, 9.472], [4.727, 3.553, 3.352], [0.13, 6.702, 2.751], [1.704, 2.669, 4.56], [4.256, 0.509, 2.452], [8.042, 4.786, 4.421], [4.326, 9.675, 5.038], [9.541, 6.085, 10.23], [3.197, 9.514, 7.361], [8.26, 8.479, 9.214], [9.252, 3.667, 7.203], [4.033, 7.258, 6.797], [5.014, 0.175, 9.865], [4.452, 6.076, 1.019], [8.699, 2.534, 1.077], [5.904, 2.408, 0.708], [6.353, 7.957, 6.161], [7.258, 1.971, 6.239], [0.653, 8.043, 5.669], [0.843, 8.982, 8.17], [5.83, 10.172, 7.293], [1.854, 3.589, 7.495], [2.5, 4.995, 3.188], [8.862, 9.903, 6.54], [0.966, 1.482, 1.986], [9.016, 6.415, 6.976], [6.992, 4.874, 2.098], [1.417, 6.414, 7.741], [9.489, 1.904, 4.486], [7.742, 7.377, 1.604], [9.997, 0.187, 10.423], [10.328, 4.229, 2.456], [5.238, 2.752, 8.282], [5.612, 5.965, 4.17], [7.507, 10.317, 1.269], [7.501, 4.667, 9.703], [0.393, 5.216, 5.228], [10.408, 9.893, 2.89], [2.285, 10.135, 0.567], [6.22, 6.998, 9.289], [3.278, 3.106, 0.715], [3.987, 4.935, 8.811], [1.76, 5.718, 0.496], [5.621, 8.645, 2.44], [2.634, 8.31, 2.782]], "Zn": [[0.839, 8.406, 3.772], [2.823, 1.376, 1.478], [8.561, 6.299, 3.167], [0.481, 3.296, 6.014], [5.541, 10.085, 1.092], [8.88, 3.287, 3.165], [5.482, 1.943, 2.609], [5.779, 6.677, 2.321], [1.813, 5.03, 9.047], [6.796, 9.989, 8.949], [2.582, 8.135, 0.863], [6.041, 4.528, 8.509], [3.187, 10.093, 9.234], [7.402, 7.302, 7.661], [8.765, 1.562, 7.499], [9.376, 4.484, 9.014], [0.26, 3.03, 1.042], [2.987, 0.473, 5.86]]}}, "run_times": ["melt and quench on the learned potential PET-MAD-S 1.6 (with VASP's single points, to correct its pressure), 6 runs (99 to 101 atoms): 2,902 to 4,891 s each on 16 vCPUs (AMD EPYC, Intel Xeon).", "r²SCAN+rVV10 relaxation in VASP, 6 runs (99 to 101 atoms): 536 to 1,684 s each on 16 vCPUs (AMD EPYC, Intel Xeon).", "r²SCAN response to a field in VASP, 4 runs (99 to 101 atoms): 1,951 to 2,437 s each on 16 vCPUs (AMD EPYC).", "r²SCAN+rVV10 force constants in VASP, 4 runs (99 to 101 atoms): 1,089 to 1,600 s each on 16 vCPUs (AMD EPYC, Intel Xeon).", "r²SCAN+rVV10 elastic constants in VASP, 6 runs (99 to 101 atoms): 1,685 to 3,223 s each on 16 vCPUs (AMD EPYC, Intel Xeon).", "HSE06 levels in VASP, 4 runs (99 to 101 atoms): 238 to 378 s each on 16 vCPUs (AMD EPYC).", "r²SCAN optical spectrum in VASP, 4 runs (99 to 101 atoms): 1,445 to 2,425 s each on 16 vCPUs (AMD EPYC)."]}